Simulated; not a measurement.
{"formula": "Sr2Rh", "space_group": "Fm-3m", "property": "optical response and colour of a metal", "method": {"name": "r²SCAN", "program": "dft", "known_error": "In our tests on 21 metals, its reflectance near 633 nm missed the measured one by 4 percentage points in the median, but by 19 to 28 in copper, TiN and AuAl₂, and in an earlier test by 38 in VN."}, "notes": ["The spectrum is that of independent particles, without local fields or spin–orbit coupling. The free electrons' damping isn't calculated, but taken as 0.1 eV. The transitions between bands are smeared by 0.1 eV, and their lifetimes, which would smooth peaks and dips, are left out.", "A reflectance is a flat surface's at normal incidence, and the colour is that of its mirror reflection in daylight. They and ε are means over polarisations. The film is free-standing and has that mean ε, and the sunlight is AM1.5G. The sphere is far smaller than the wavelength, and a value for a range is a mean over photon energy. The dip is the lowest clear local minimum from 390 to 750 nm, and its place is only rough.", "The lowest plasmon is taken as the first energy at which ε₁ rises through zero with an ε₂ under 2, or under 5 if that zero is sharp. The strongest peak of energy loss can lie far higher.", "The remaining notes are on the crystal's structure and ground state.", "A real form can lie above another if it is made at high pressure or temperature. DFT can also misrank two forms, as r²SCAN puts rutile above anatase, and hcp Co above bcc."], "structure": {"cell": {"a": 7.287}, "sites": [["Sr", "8c", 0.25, 0.25, 0.25], ["Rh", "4a", 0, 0, 0]], "relaxed_in": "r²SCAN", "starting_structure": "a calculated one from the Materials Project"}, "values": {"unscreened_plasma_energy_of_free_electrons_eV": 3.24, "lowest_plasmon_eV": 0.74, "interband_onset_eV": 0.94, "width_of_clear_window_above_plasmon_eV": 0.2, "reflectance_percent": {"450 nm": 48, "550 nm": 51, "633 nm": 56, "650 nm": 56}, "permittivity_at_633_nm": {"ε1": -4.4, "ε2": 15}, "dip_in_reflectance": {"wavelength_nm": 400, "reflectance_percent": 42}, "interband_ε2": {"0.5 eV": 0.0, "0.75 eV": 0.1, "1 eV": 1.8, "1.25 eV": 17, "1.5 eV": 31, "2 eV": 14, "3 eV": 6.7, "5 eV": 2.3}, "plasmonic_quality_−ε1/ε2_at_633_nm": 0.29, "colour_CIELAB": {"L*": 77, "a*": 3, "b*": 5, "C*": 6}, "sunlight_absorbed_by_an_opaque_piece_percent": 50, "daylight_through_a_10_nm_film_percent": 36, "absorption_of_a_small_sphere_in_water_um2_per_um3": {"400 to 700 nm": 27, "700 to 1350 nm": 3.5}, "mean_interband_ε2_from_800_to_2500_nm": 9.7}, "ground_state": {"method": "r²SCAN", "program": "dft", "energy_above_hull_meV_per_atom": 94, "magnetic_order": "none"}, "notes_on_the_results": {"notes": ["With the transitions between bands, the lowest plasmon lies at 0.74 eV, where the mean ε₁ rises through zero and ε₂, with the free electrons' part, is 2.6. With such a loss a zero counts only if its width is under a fifth of its energy, and this one's width is 0.08 eV, which depends on the assumed damping.", "Up to 8 eV, the mean ε₂ of the transitions between bands has local peaks of 31 at 1.5 eV, 6.5 at 4.0 eV and 5.7 at 5.7 eV. It first reaches 1 at 0.94 eV. It stays under 1 from the plasmon up to 0.94 eV, which is a clear window of 0.20 eV.", "Between 0.5 and 5 eV, a small sphere of it in water absorbs with its most prominent peak at 4.57 eV, where its cross-section for each volume is 105 μm² per μm³ and ε is −1.4 + 3.3i. The sphere's plasmon needs ε₁ near −3.5 and a small ε₂.", "The remaining notes are on the crystal's structure and ground state.", "Another structure of this formula, one from Alexandria in space group Pnma, lies 29 meV per atom below the crystal."]}, "run_times": {"this_property": ["r²SCAN single point with independent-particle optics (3 atoms, 9×9×9 k-mesh, 42 empty bands): 47 s on 4 vCPUs (AMD EPYC)."]}}